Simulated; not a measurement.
{"formula": "RbSbBrF3", "space_group": "P-1", "property": "point defect", "of": {"defect": "F vacancy", "site": ["F", "2i", 0.2209, 0.2584, 0.6988]}, "method": {"name": "DD-RSH-CAM supercell at one k-point, with the atoms held where r²SCAN left them after a search in PBEsol, and corrected for its size", "program": "VASP 6.6.1, with our DFT code for the band gap and the permittivities, and pydefect 0.10.1 for the correction", "known_error": "Seven anion vacancies' levels were 0.2 eV from measured ones on average."}, "notes": ["In our tests on seven alkali halides, DD-RSH-CAM's gap was within 0.45 eV of the measured one in five, and 0.8 and 1.3 eV too wide in the two fluorides. So this gap may be too wide, and levels may lie nearer one edge or both than is given.", "The remaining notes are on the crystal's structure and ground state.", "The gap of a halide in r²SCAN is typically 25 to 35% too narrow, by our tests."], "caution": "Some of these results are doubtful; see the notes after them.", "structure": {"cell": {"a": 4.494, "b": 7.7, "c": 8.97, "alpha": 110.45, "beta": 100.04, "gamma": 104.07}, "sites": [["Rb", "2i", 0.0148, 0.189, 0.3504], ["Sb", "2i", 0.314, 0.6608, 0.2078], ["Br", "2i", 0.437, 0.2675, 0.0714], ["F", "2i", 0.2209, 0.2584, 0.6988], ["F", "2i", 0.305, 0.6232, 0.415], ["F", "2i", 0.3962, 0.9446, 0.3189]], "relaxed_in": "r²SCAN", "starting_structure": "a measured one from the Crystallography Open Database"}, "values": {"host_band_gap_eV": 6.49, "stable_charges": [1, 0, -1], "transition_levels": [{"charges": "+1/0", "above_valence_band_eV": 3.67, "below_conduction_band_eV": 2.82}, {"charges": "0/-1", "above_valence_band_eV": 4.09, "below_conduction_band_eV": 2.4}]}, "ground_state": {"method": "r²SCAN", "program": "our DFT code", "energy_above_hull_meV_per_atom": 0, "magnetic_order": "none"}, "notes_on_the_results": {"notes": ["Charges from +1 to −1 were calculated, in a supercell of 48 atoms whose images lie 9.8 Å apart. There, at one mean-value k-point, away from Γ, VASP relaxed seven defect structures with PBEsol, and then, with r²SCAN, the best at each charge that the defect held. A relaxation stops, often at its first step in the second functional, once it is predicted to gain under 4 meV more in the first or 8 meV in the second, and that gain is counted. One that runs out of steps may have up to 50 meV left. The size correction (after Kumagai and Oba) uses a static permittivity of 5.6 to 10.1 by axis. Of three sites it is on the one that is lowest at a charge of +1, by 0.03 and 0.18 eV in PBEsol. Its other charges were started only there, and on another site its levels may differ.", "VASP then ran DD-RSH-CAM on three of the defect's structures and on the perfect cell, with the atoms held. Those are the states that were stable in r²SCAN or might become so, and the hybrid hasn't tested any other charge. The valence-band top is the perfect cell's highest level, moved by r²SCAN's step from its k-point to the true top, and the gap of 6.5 eV is DD-RSH-CAM's by our DFT code. These values leave out spin–orbit coupling, which narrows the ground state's gap by 0.08 eV. DD-RSH-CAM's share of exact exchange falls from 100% at short range to 35% at long range, which is the inverse of the crystal's electronic permittivity, and is half way between at 0.4 Å.", "As the Fermi level rises through the gap, the defect's charge goes from +1 to 0, then −1. (+1/0) lies 3.67 eV above the valence-band top and 2.82 eV below the conduction-band bottom. (0/−1) lies 4.09 eV above the valence-band top and 2.40 eV below the conduction-band bottom.", "Counting from the valence-band top, the study from r²SCAN's energies, in HSE06's gap of 4.8 eV, has (+1/0) at 2.63 eV; (0/−1) at 2.96 eV. That puts (+1/0) 2.14 eV and (0/−1) 1.82 eV below HSE06's conduction-band bottom.", "At a charge of +1, its nearest Sb (at first 1.96 Å away) moves about 0.7 Å outwards. At a charge of 0, with one unpaired electron and 82% of the atoms' spin on one Sb, its nearest Sb (at first 1.96 Å away) moves about 0.35 Å inwards. At a charge of −1, its nearest Sb (at first 1.96 Å away) moves about 0.6 Å inwards.", "At a charge of 0, DD-RSH-CAM leaves a force of 1.8 eV/Å, net of any in the perfect cell, on an atom, so that state might gain up to some tenths of an eV by relaxing."]}, "run_times": {"this_property": ["Our DFT code, r²SCAN DFPT permittivity and Born charges with their ground state (12 atoms, 45 k-points, further k-points of its own for the field's response): 14 s on 16 vCPUs (AMD EPYC).", "Our DFT code, RPA@r²SCAN dielectric matrix at one q-point with its ground state (12 atoms, 2 k-points, 1,128 empty bands, 150 eV screening cutoff): 17 s on 16 vCPUs (AMD EPYC).", "Our DFT code, DD-RSH-CAM single point (12 atoms, 24 k-points): 51 s on 16 vCPUs (AMD EPYC).", "Our DFT code, DD-RSH-CAM's screened stand-in single point with band energies (12 atoms, 24 k-points, bands at 5 k-points): 94 s on 16 vCPUs (AMD EPYC).", "Our DFT code, r²SCAN single point (12 atoms, 45 k-points): 10 s on 4 vCPUs (Intel Xeon).", "Our DFT code, r²SCAN single point (12 atoms, 168 k-points): 9 s on 16 vCPUs (AMD EPYC).", "Our DFT code, HSE06 single point with band energies (12 atoms, 24 k-points, bands at 5 k-points): 96 s on 16 vCPUs (AMD EPYC).", "Our DFT code, r²SCAN single point with band energies (12 atoms, 84 k-points, bands at 4 k-points): 15 s on 4 vCPUs (Intel Xeon).", "Our DFT code, r²SCAN DFPT Γ-point phonons, permittivity and Born charges with their ground state (12 atoms, 45 k-points, further k-points of its own for the field's response): 31 s on 16 vCPUs (AMD EPYC).", "pydefect, finite-size charge corrections, 8 runs: 2 to 3 s each on 4 vCPUs (AMD EPYC), summing to 22 s.", "Its runs, timed or not, include those on the perfect crystal, and the semilocal search for the defect's structures."]}}